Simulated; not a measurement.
{"formula": "V2Mn4GeSi", "space_group": "P4/mmm", "property": "magnetic moments under pressure", "method": {"name": "r²SCAN, from cells of slightly less and more volume with the shape and atoms relaxed, at 0 K", "program": "dft", "known_error": "In our tests of r²SCAN on three strongly magnetic metals, the net moment's fall with pressure was within 12% of the measured one in two of them, but three times too small in YFe₂, and in 29 crystals whose d ln m/d ln V was 1 or more, another meta-GGA found no magnetic order in half, and typically differed by a factor of two in the rest."}, "notes": ["r²SCAN can give V, Cr or Mn moments that are too large, or that the real metal lacks, and may then make it far too soft. In one test, on ten metals in which a third or more of the atoms were of those elements and had at least 1 μB, three bulk moduli were 24 to 43% below the measured ones, and the rest within 18%.", "The remaining notes are on the crystal's structure and ground state.", "r²SCAN can give a metal moments that are too large, or that the real one lacks, and can choose the wrong order.", "r²SCAN's large moments on Mn made several metals' volumes over 5% too large in our tests."], "structure": {"cell": {"a": 4.232, "c": 6.011}, "sites": [["V", "1a", 0, 0, 0], ["V", "1d", 0.5, 0.5, 0.5], ["Mn", "4i", 0, 0.5, 0.2453], ["Ge", "1b", 0, 0, 0.5], ["Si", "1c", 0.5, 0.5, 0]], "relaxed_in": "r²SCAN", "starting_structure": "a calculated one from the Open Quantum Materials Database"}, "values": {"log_moment_slope_with_log_volume": 1.08, "hydrostatic_bulk_modulus_GPa": 114}, "ground_state": {"method": "r²SCAN", "program": "dft", "energy_above_hull_meV_per_atom": 30, "magnetic_order": "ferrimagnetic"}, "notes_on_the_results": {"notes": ["With 2% less and more volume (steps of 0.02 in ln V), and the shape and atoms relaxed, in the same magnetic order, the pressure changes by +2.34 and −2.21 GPa, which is a bulk modulus of 114 GPa. Each 1% of volume changes a by 0.33% and c by 0.35%.", "The integral of the spin density's size, which is 2.31 μB per atom, changes by −2.22% when squeezed and by +2.10% when stretched, so d ln m/d ln V is 1.08. The net moment changes by −0.124 and +0.087 μB per formula unit."]}, "run_times": {"this_property": ["r²SCAN relaxation in a fixed cell, 5 runs (8 atoms, 810 k-points, spin-polarised): from 15 s (1 step) to 25 s (3 steps) on 16 vCPUs (Intel Xeon), summing to 93 s."]}}